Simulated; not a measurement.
{"material": "amorphous SiO₂/largely crystalline HfO₂ with an oxide layer of Sr, at 3.6×10¹⁴ cations/cm²", "family": "thinner and thicker dipole layers between amorphous silica and largely crystalline hafnia", "design": {"dopant": "Sr", "codopant": null, "share": 50, "cations": 4}, "added_cations_1e14_per_cm2": {"Sr": 3.63}, "method": "Learned potentials made this structure. NEP89 quenched the two films, and PET-MAD relaxed them, and then, with every mass set to 25 u, melted the middle of the stack at 5000 K, held it at 3200 K for 4.5 ps, cooled it to 1400 K in 9 ps and then to 100 K, and relaxed it. r²SCAN at 500 eV (PAW, Γ point, dipole correction) then relaxed it for up to 12 steps, towards 0.12 eV/Å. Atoms tagged 0 stayed where the potentials put them, and those tagged 2 moved as one body. The undoped stacks' and crystalline oxides' values were calculated beforehand in the DFT code, with the same PAW files. A threshold shift is the vacuum step of a blank, which is the same stack with a layer of HfO₂, less this stack's. The blank's layer has as many cations as this one. What HSE06 adds to the blank is taken from a blank with eight. No cell was tested for whether bonds still join the silica to the hafnia.", "check_against_measurements": "At this dose the method failed its check. With La, Al and Y, mean shifts from the blank were 0.165 V off, where predicting no shift gives 0.166, though the three came out in the measured order. From the stack with no layer, which wasn't the check's zero, they were 0.05 V off. The measured values were interpolated or scaled from other doses, and the other elements and quantities are unchecked at this one. Measured with Sr alone, in other stacks: the most negative of five caps of unknown dose (Kirsch et al., Applied Physics Letters, 2008), whose shifts were 0.25 to 0.6 V in size (Sivasubramani et al., VLSI Symposium 2007).", "limits": "There is no silicon channel, gate metal or fixed charge, and the layer was put at the interface by hand. The potentials have no explicit long-range electrostatics. PET-MAD's energies favour large dipoles more than r²SCAN's do, so it probably exaggerates differences between layers. The slab's free faces can set its gap. The melt's height is fixed by an assumed volume for each oxide, which the added thickness mostly repeats.", "note": "This is one small glass. Its step scatters from glass to glass by 0.6 to 1.2 V, depending on the layer, so only the mean of many is a prediction. A state's shares are as the DFT code divides it among the atoms, and another division would give other shares.", "zero_of_the_shifts": "The blank only adds HfO₂ to HfO₂, which should shift nothing, yet its vacuum step lies 0.21 ± 0.05 V from that of the stack with no layer, for an unknown cause. So the zero of these shifts is unsure by about that much, and those from the blank were mostly more negative than the measured ones.", "threshold_shift_of_all_cells_V": {"mean": -0.639, "standard_error": 0.076, "cells": 128, "mean_from_the_stack_with_no_layer": -0.425}, "r2SCAN": {"vacuum_step_hafnia_less_silica_eV": -0.419, "slab_gap_eV": 4.061, "highest_filled_state_shares": {"Si": 0.0, "O": 0.95, "Hf": 0.05, "Sr": 0.0}, "lowest_empty_state_shares": {"Si": 0.03, "O": 0.52, "Hf": 0.2, "Sr": 0.25}, "threshold_shift_V": -0.902, "largest_force_left_eV_per_angstrom": 0.115, "dopants": {"Sr": {"effective_coordination_number": 4.48, "oxygen_bond_angstrom": 2.483, "share_of_its_oxygens_on_Si": 0.67, "share_of_its_oxygens_on_Hf": 0.47}}, "Si_O_Si_bridges": 44, "oxygens_on_one_Si": 8, "O_O_bonds": 0}, "structure_from_the_learned_potentials": {"cell_angstrom": [10.5, 10.5, 28.0], "elements": "Si Si O O O O Si Si O Si Si Si O O Si O O O O O Si Si Si O Si Si O O Si Si O Si O O O O O Si Si O O O O O O O O O O O Si O Si O O O Si O O O Si O O O O O O O O Si Si O O O O O Hf Hf Hf O O O Hf O O O O O Hf O Hf O Hf O O O O Hf O O Hf O Hf Hf Hf O O Hf Hf O Hf O O O O O Hf O O O O O Hf Hf Hf O Hf O Hf O O O O O O Hf O O O O O Hf O Hf O Sr Sr Sr O O Sr O", "tags": "11101110100010000010101010011111000100001110011001001010010111100110010111211111121212222121212112221222111211222212111221212112221111222222112111111111", "positions_angstrom": [[1.436, 1.615, 11.436], [8.04, 1.113, 9.195], [1.948, 5.673, 9.603], [2.651, 1.291, 7.272], [5.88, 9.147, 12.097], [8.554, 9.664, 12.286], [4.539, 8.146, 12.075], [8.625, 1.405, 6.162], [7.545, 7.373, 12.938], [2.862, 2.906, 7.202], [1.826, 6.92, 8.555], [10.411, 3.842, 6.112], [3.914, 7.976, 13.536], [6.499, 3.457, 7.436], [7.624, 4.631, 7.48], [4.256, 3.054, 6.281], [7.015, 5.874, 6.656], [8.949, 10.359, 5.74], [7.704, 6.324, 15.38], [7.37, 8.236, 5.614], [8.916, 0.725, 11.808], [3.783, 0.12, 7.309], [2.602, 4.235, 10.035], [3.461, 9.398, 6.278], [7.425, 8.574, 11.856], [7.291, 8.768, 8.82], [8.755, 1.414, 7.805], [9.222, 5.571, 13.57], [10.235, 4.797, 12.518], [7.806, 4.035, 10.366], [7.768, 1.607, 12.464], [5.097, 5.163, 11.781], [2.096, 7.242, 5.409], [6.136, 8.044, 7.93], [7.091, 1.838, 5.676], [5.203, 4.943, 13.35], [9.135, 4.276, 7.025], [0.604, 6.722, 5.896], [6.324, 7.329, 6.466], [3.176, 3.6, 8.661], [1.626, 3.063, 10.686], [10.423, 1.315, 11.917], [7.532, 2.511, 9.851], [7.843, 4.937, 9.043], [9.776, 2.42, 5.53], [7.529, 8.114, 10.298], [1.642, 8.38, 9.328], [1.421, 3.504, 6.695], [3.222, 7.095, 7.732], [9.121, 4.259, 11.337], [3.409, 7.758, 6.254], [8.639, 8.682, 7.861], [8.576, 6.947, 14.157], [4.869, 7.239, 5.745], [3.377, 8.86, 11.185], [10.0, 7.893, 5.631], [8.78, 8.806, 6.212], [1.948, 0.381, 10.492], [7.026, 10.352, 9.068], [6.513, 4.498, 11.234], [0.772, 2.103, 14.037], [5.015, 6.757, 11.386], [1.508, 2.381, 15.426], [5.224, 0.85, 7.085], [3.758, 9.966, 8.77], [0.889, 5.816, 12.2], [3.845, 4.446, 11.041], [0.204, 5.249, 5.276], [0.657, 6.54, 7.514], [2.666, 9.54, 9.894], [5.748, 2.313, 6.564], [9.086, 0.487, 10.205], [3.657, 2.586, 18.776], [6.199, 2.484, 18.927], [7.908, 2.492, 22.719], [6.28, 9.44, 19.062], [7.455, 5.805, 17.373], [4.837, 4.235, 18.582], [4.874, 7.713, 18.628], [3.411, 4.344, 16.962], [3.757, 9.393, 18.753], [2.658, 5.996, 22.713], [10.241, 7.768, 18.583], [10.35, 2.494, 22.662], [0.099, 3.475, 13.407], [7.91, 5.99, 22.714], [2.652, 9.495, 22.716], [10.304, 7.747, 20.705], [9.055, 7.744, 22.292], [3.491, 7.616, 16.886], [6.468, 9.491, 21.192], [0.89, 2.681, 18.886], [9.056, 0.741, 22.294], [0.993, 5.978, 19.12], [7.581, 4.238, 20.902], [5.793, 0.622, 17.017], [6.262, 7.634, 17.114], [3.802, 0.743, 22.292], [5.054, 0.742, 20.707], [7.583, 0.739, 20.906], [2.144, 2.7, 17.267], [5.054, 7.741, 20.705], [3.802, 7.744, 22.289], [3.804, 4.244, 22.293], [9.578, 9.984, 15.494], [8.511, 0.733, 16.962], [1.037, 9.711, 15.723], [1.218, 5.996, 21.186], [7.168, 9.561, 17.199], [6.066, 4.42, 16.967], [6.468, 5.99, 21.191], [7.582, 7.743, 20.904], [5.054, 4.242, 20.709], [10.305, 0.743, 20.706], [0.964, 7.466, 17.04], [10.351, 5.996, 22.659], [2.26, 5.973, 17.512], [2.899, 0.744, 17.267], [2.025, 1.654, 12.971], [2.332, 7.747, 20.898], [2.333, 0.746, 20.9], [1.037, 9.32, 18.952], [6.467, 2.489, 21.192], [7.24, 2.315, 17.053], [1.216, 9.496, 21.186], [8.548, 3.854, 17.486], [4.576, 0.77, 18.624], [10.346, 9.496, 22.661], [1.219, 2.495, 21.188], [2.657, 2.495, 22.718], [9.014, 6.119, 18.57], [9.687, 8.08, 14.445], [7.493, 9.533, 15.2], [6.789, 2.392, 15.209], [5.093, 9.491, 22.659], [9.055, 4.24, 22.289], [5.099, 2.491, 22.666], [5.101, 5.995, 22.665], [7.903, 9.492, 22.724], [2.333, 4.245, 20.902], [6.261, 5.951, 19.067], [10.181, 4.299, 18.582], [10.305, 4.241, 20.703], [2.185, 9.307, 17.301], [9.014, 8.743, 17.366], [1.396, 7.855, 13.333], [6.128, 0.515, 13.984], [5.089, 6.543, 15.098], [0.882, 4.51, 17.024], [3.726, 5.999, 18.916], [7.451, 3.814, 13.568], [10.054, 1.033, 14.363]]}, "structure_after_r2SCAN": {"cell_angstrom": [10.5, 10.5, 28.0], "elements": "Si Si O O O O Si Si O Si Si Si O O Si O O O O O Si Si Si O Si Si O O Si Si O Si O O O O O Si Si O O O O O O O O O O O Si O Si O O O Si O O O Si O O O O O O O O Si Si O O O O O Hf Hf Hf O O O Hf O O O O O Hf O Hf O Hf O O O O Hf O O Hf O Hf Hf Hf O O Hf Hf O Hf O O O O O Hf O O O O O Hf Hf Hf O Hf O Hf O O O O O O Hf O O O O O Hf O Hf O Sr Sr Sr O O Sr O", "tags": "11101110100010000010101010011111000100001110011001001010010111100110010111211111121212222121212112221222111211222212111221212112221111222222112111111111", "positions_angstrom": [[1.456, 1.566, 11.424], [8.076, 1.08, 9.208], [1.954, 5.661, 9.597], [2.651, 1.291, 7.272], [5.978, 9.031, 12.122], [8.667, 9.526, 12.261], [4.613, 8.066, 12.073], [8.625, 1.405, 6.162], [7.661, 7.214, 12.87], [2.862, 2.906, 7.202], [1.826, 6.92, 8.555], [10.411, 3.842, 6.112], [3.995, 7.895, 13.538], [6.499, 3.457, 7.436], [7.624, 4.631, 7.48], [4.256, 3.054, 6.281], [7.015, 5.874, 6.656], [8.949, 10.359, 5.74], [7.712, 6.153, 15.345], [7.37, 8.236, 5.614], [8.962, 0.601, 11.792], [3.783, 0.12, 7.309], [2.6, 4.218, 10.046], [3.461, 9.398, 6.278], [7.514, 8.458, 11.844], [7.291, 8.768, 8.82], [8.755, 1.414, 7.805], [9.288, 5.406, 13.612], [10.295, 4.656, 12.55], [7.851, 4.01, 10.362], [7.785, 1.437, 12.454], [5.129, 5.077, 11.78], [2.096, 7.242, 5.409], [6.136, 8.044, 7.93], [7.091, 1.838, 5.676], [5.232, 4.827, 13.345], [9.135, 4.276, 7.025], [0.604, 6.722, 5.896], [6.324, 7.329, 6.466], [3.176, 3.6, 8.661], [1.638, 3.023, 10.679], [10.44, 1.255, 11.87], [7.599, 2.482, 9.86], [7.843, 4.937, 9.043], [9.776, 2.42, 5.53], [7.561, 8.067, 10.265], [1.661, 8.361, 9.349], [1.421, 3.504, 6.695], [3.222, 7.095, 7.732], [9.164, 4.195, 11.342], [3.409, 7.758, 6.254], [8.639, 8.682, 7.861], [8.617, 6.786, 14.149], [4.869, 7.239, 5.745], [3.495, 8.812, 11.154], [10.0, 7.893, 5.631], [8.78, 8.806, 6.212], [1.996, 0.333, 10.505], [7.026, 10.352, 9.068], [6.54, 4.419, 11.226], [0.835, 1.955, 14.049], [5.065, 6.67, 11.386], [1.599, 2.193, 15.427], [5.224, 0.85, 7.085], [3.758, 9.966, 8.77], [0.975, 5.653, 12.254], [3.858, 4.394, 11.04], [0.204, 5.249, 5.276], [0.657, 6.54, 7.514], [2.71, 9.501, 9.914], [5.748, 2.313, 6.564], [9.116, 0.385, 10.178], [3.729, 2.365, 18.795], [6.273, 2.272, 18.933], [7.984, 2.269, 22.726], [6.363, 9.222, 19.066], [7.519, 5.588, 17.361], [4.913, 4.014, 18.589], [4.957, 7.503, 18.64], [3.491, 4.12, 16.981], [3.839, 9.172, 18.753], [2.734, 5.773, 22.719], [10.325, 7.558, 18.582], [10.426, 2.271, 22.668], [0.127, 3.321, 13.436], [7.986, 5.767, 22.721], [2.728, 9.272, 22.723], [10.38, 7.524, 20.712], [9.131, 7.52, 22.298], [3.575, 7.395, 16.882], [6.544, 9.268, 21.198], [0.953, 2.46, 18.879], [9.132, 0.518, 22.3], [1.067, 5.762, 19.126], [7.657, 4.015, 20.909], [5.885, 0.418, 17.025], [6.349, 7.433, 17.128], [3.878, 0.52, 22.298], [5.13, 0.518, 20.714], [7.659, 0.516, 20.912], [2.222, 2.48, 17.287], [5.131, 7.518, 20.712], [3.878, 7.521, 22.295], [3.88, 4.02, 22.3], [9.661, 9.806, 15.508], [8.601, 0.547, 16.952], [1.123, 9.484, 15.711], [1.294, 5.773, 21.192], [7.262, 9.356, 17.211], [6.138, 4.199, 16.962], [6.544, 5.767, 21.197], [7.658, 7.52, 20.91], [5.13, 4.019, 20.715], [10.382, 0.52, 20.713], [1.044, 7.247, 17.04], [10.427, 5.772, 22.666], [2.342, 5.751, 17.53], [2.99, 0.524, 17.271], [2.058, 1.566, 12.945], [2.408, 7.524, 20.904], [2.409, 0.523, 20.907], [1.122, 9.102, 18.946], [6.543, 2.266, 21.198], [7.306, 2.117, 17.054], [1.292, 9.273, 21.193], [8.617, 3.638, 17.501], [4.656, 0.555, 18.636], [10.422, 9.273, 22.668], [1.295, 2.272, 21.195], [2.733, 2.272, 22.724], [9.098, 5.919, 18.514], [9.73, 7.907, 14.462], [7.567, 9.333, 15.207], [6.883, 2.21, 15.205], [5.169, 9.268, 22.666], [9.131, 4.017, 22.296], [5.175, 2.268, 22.672], [5.177, 5.772, 22.672], [7.98, 9.269, 22.731], [2.409, 4.022, 20.909], [6.35, 5.726, 19.06], [10.256, 4.091, 18.586], [10.381, 4.018, 20.71], [2.272, 9.091, 17.31], [9.12, 8.583, 17.38], [1.485, 7.652, 13.524], [6.166, 0.339, 14.036], [5.136, 6.389, 15.112], [0.955, 4.298, 17.033], [3.806, 5.787, 18.928], [7.488, 3.654, 13.562], [10.154, 0.841, 14.343]]}, "run_times": ["melt and quench of 2 cells with the learned potential PET-MAD, 64 runs (152 atoms): 2,214 to 6,472 s each on 4 vCPUs (AMD EPYC, Intel Xeon).", "r²SCAN relaxation, 128 runs (152 atoms): 79 to 532 s each on 16 vCPUs (AMD EPYC, Intel Xeon).", "HSE06 single point, 4 runs (152 atoms): 392 to 471 s each on 16 vCPUs (AMD EPYC)."]}